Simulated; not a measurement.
{"material": "amorphous Ti₃₀Nb₂₇Zr₂₄Si₁₉ oxide", "nominal_atomic_percent": {"Nb": 8.61, "O": 68.1, "Si": 6.06, "Ti": 9.57, "Zr": 7.66}, "how_its_cells_were_made": "The learned potential PET-MAD-S 1.6 cooled 6 melts of about 100 atoms (starting temperature 3400 to 4100 K) at 76 to 90 K/ps, with its pressure corrected to DFT's, to 45% of their starting temperature, and then to 300 K in a few ps. VASP, in r²SCAN+rVV10 without spin, then relaxed each glass's atoms and volume at 0 K. Springs kept the hot anions from pairing. So fast a quench leaves more disorder than a real glass has, and the composition may really crystallise or unmix.", "cell": "Number 1 of 6. One cell's values scatter about the glass's.", "atoms_in_the_cell": {"Nb": 8, "O": 68, "Si": 6, "Ti": 10, "Zr": 8}, "structure": {"method": "A learned potential's quench, last relaxed in r²SCAN+rVV10 by our DFT code.", "cubic_cell_side_angstrom": 10.708, "positions_angstrom": {"Nb": [[4.28, 6.83, 1.21], [9.23, 4.48, 1.87], [1.98, 6.54, 3.54], [5.11, 8.36, 4.44], [8.51, 2.27, 7.18], [1.75, 8.53, 8.8], [7.88, 7.99, 1.48], [9.79, 4.17, 9.17]], "O": [[10.22, 0.84, 10.33], [5.17, 6.49, 7.46], [5.27, 10.29, 5.49], [0.85, 7.23, 4.89], [10.54, 8.29, 8.24], [9.36, 1.47, 2.54], [4.42, 9.8, 3.24], [3.84, 8.18, 5.78], [1.92, 1.73, 9.59], [6.08, 8.22, 2.01], [4.59, 6.73, 10.11], [5.75, 5.6, 1.54], [6.16, 4.28, 5.94], [7.02, 1.1, 7.31], [9.76, 7.85, 0.24], [1.03, 7.69, 2.23], [1.54, 9.93, 10.01], [2.91, 3.13, 0.82], [9.46, 8.68, 5.93], [2.96, 4.27, 7.54], [10.13, 2.57, 8.24], [5.08, 4.13, 3.52], [4.3, 0.81, 0.34], [1.74, 4.72, 3.52], [7.37, 1.32, 9.92], [0.07, 5.63, 1.16], [6.31, 0.4, 2.14], [8.79, 5.86, 5.81], [7.38, 7.48, 10.27], [1.77, 6.85, 7.51], [6.8, 8.36, 5.52], [7.56, 7.56, 7.76], [5.76, 9.65, 10.29], [0.99, 2.21, 4.42], [1.74, 9.78, 7.17], [4.66, 2.6, 9.07], [3.9, 2.75, 5.37], [6.06, 1.95, 4.55], [1.39, 0.77, 1.42], [3.84, 0.71, 7.81], [3.62, 8.59, 8.41], [8.26, 9.78, 1.03], [9.74, 4.66, 3.68], [5.81, 6.56, 4.42], [3.02, 5.63, 5.38], [8.43, 9.66, 8.79], [2.74, 5.78, 1.38], [3.73, 8.66, 1.0], [3.76, 1.63, 2.78], [5.77, 9.66, 7.78], [8.93, 3.8, 0.04], [8.32, 6.03, 1.68], [8.08, 3.87, 8.07], [9.67, 6.02, 8.54], [2.87, 0.16, 5.28], [0.89, 4.27, 9.85], [9.58, 0.64, 6.66], [7.49, 3.59, 2.52], [3.71, 7.25, 3.26], [8.81, 3.09, 5.47], [8.07, 10.54, 4.57], [8.92, 8.16, 3.06], [0.24, 4.71, 6.11], [0.21, 10.51, 4.08], [0.3, 3.24, 1.77], [5.45, 2.98, 1.18], [1.71, 2.15, 6.84], [1.47, 7.29, 10.26]], "Si": [[1.11, 0.69, 10.53], [4.08, 2.13, 1.28], [9.56, 4.52, 5.26], [5.33, 3.38, 4.92], [0.44, 7.2, 0.81], [5.95, 4.15, 2.17]], "Ti": [[3.36, 5.99, 7.08], [8.9, 7.71, 9.12], [4.98, 9.95, 1.28], [3.03, 2.42, 8.33], [0.41, 1.55, 2.77], [1.56, 4.29, 0.86], [4.29, 0.7, 4.3], [8.59, 0.09, 10.25], [9.49, 9.39, 4.26], [3.8, 9.87, 6.8]], "Zr": [[6.73, 6.25, 6.12], [0.87, 0.56, 5.99], [10.58, 6.95, 6.62], [2.07, 3.7, 5.45], [5.56, 0.77, 9.12], [5.74, 7.95, 8.96], [7.63, 9.82, 6.7], [7.5, 1.35, 3.24]]}}, "density": {"method": "The volume that VASP's r²SCAN+rVV10 gave after the learned potential's quench.", "known_error": "It was 4% from the measured density (root mean square) in 45 oxide glasses and dense films.", "g_per_cm3": 4.34}, "thermal_conductivity": {"method": "Calculated by the harmonic theory of Allen and Feldman, in r²SCAN+rVV10 without spin, by our plane-wave PAW DFT code. That relaxed the cell's atoms again at its volume, to 0.003 eV/Å, and found its force constants by perturbation theory, at 500 eV and Γ. They were interpolated to 4×4×4 wavevectors, with the long-ranged forces of the Born charges. A mode's diffusivity sums its couplings to the others by the heat flux, and we gave that sum's delta function a Gaussian's standard deviation of 1.2 meV, which is four spacings of the lower half of the modes. The modes have Bose–Einstein statistics, and the structure is frozen at every temperature. Anharmonicity, the long free paths of sound waves, any electrons' heat and a film's interfaces are left out.", "known_error": "It usually reads low, and it failed its check on films. For about 55 bulk oxide glasses at room temperature, it gave a median 0.8 of the measured value, and 0.65 to 1.1 for eight in ten. About a quarter of those were measured as diffusivities, which we multiplied by our own heat capacities. For 19 oxide and nitride films the median was 0.8 too, but that range was 0.5 to 1.6, and it predicted the changes between one laboratory's films no better than assuming none. In–Zn and In–Ga–Zn oxides read 0.45 to 0.75, and no oxide of Hf or Zr could be checked. Other temperatures are nearly unchecked, and the cold values can be much lower still, as Si₃N₄'s was at 100 K.", "at_300_k_w_per_m_k": 0.93, "along_x_y_and_z_at_300_k_w_per_m_k": [0.931, 0.967, 0.892], "by_temperature_w_per_m_k": {"100 K": 0.432, "150 K": 0.62, "200 K": 0.757, "250 K": 0.857, "300 K": 0.93, "400 K": 1.02, "500 K": 1.08, "600 K": 1.11}}, "dielectric_response": {"method": "Perturbation theory in r²SCAN+rVV10 by our DFT code, on a shifted 2×2×2 mesh, with the ions' part from the harmonic modes at Γ. One soft mode can dominate that part in a cell.", "known_error": "These weren't themselves checked against measurements. In 356 oxide cells both constants were a median 2% above those of a method in VASP, whose static constant erred by about 25% against measured oxides. That one was 1.6 to 1.8 times too high for five of nine films with much La or Zr, and only 0.4 to 0.6 of the four highest measured constants, those of Nb₂O₅, SrTa₂O₆, LaLuO₃ and a bismuth borate.", "electronic_dielectric_constant": 4.54, "static_dielectric_constant": 20.3, "mean_born_charges_e": {"Nb": 6.1, "O": -2.42, "Si": 4.02, "Ti": 4.95, "Zr": 5.31}}, "run_times": ["r²SCAN+rVV10 relaxation, perturbation theory with a field and Allen–Feldman sums in our DFT code (100 atoms): 562 s on 16 vCPUs (AMD EPYC)."]}